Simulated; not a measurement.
{"formula": "Mg6NiAu5", "space_group": "Cmmm", "property": "electric field gradients and quadrupole couplings", "method": {"name": "r²SCAN", "program": "dft", "known_error": "These runs use's own PAW data, which differ from the ground state's."}, "notes": ["The gradients are for atoms at rest. Vzz is the tensor's principal value of largest size. A coupling is the size of eQVzz/h, for the isotope's tabulated quadrupole moment Q (Stone, IAEA, INDC(NDS)-0833, 2021). A site's number counts its element's sites in the structure's order.", "Spin–orbit coupling is left out, which can move the gradients at and beside Au. In our tests it moved some heavy elements' by next to nothing, and Bi's in Bi₂Se₃ by over half."], "caution": "Some of these results are doubtful; see the notes after them.", "structure": {"cell": {"a": 4.552, "b": 13.673, "c": 6.512}, "sites": [["Mg", "4k", 0, 0, 0.2461], ["Mg", "8n", 0, 0.3372, 0.243], ["Ni", "2b", 0.5, 0, 0], ["Au", "2c", 0.5, 0, 0.5], ["Au", "4i", 0, 0.1613, 0], ["Au", "4j", 0, 0.1712, 0.5]], "relaxed_in": "r²SCAN", "starting_structure": "a calculated one from the Alexandria database"}, "values": {"sites": {"Mg1": {"Vzz_1e21_V_per_m2": 0.07, "asymmetry": 0.99, "isotope": "25Mg", "quadrupole_coupling_size_MHz": 0.35, "highest_NQR_line_MHz": 0.093}, "Mg2": {"Vzz_1e21_V_per_m2": -0.16, "asymmetry": 0.98, "isotope": "25Mg", "quadrupole_coupling_size_MHz": 0.769, "highest_NQR_line_MHz": 0.204}, "Ni": {"Vzz_1e21_V_per_m2": null}, "Au1": {"Vzz_1e21_V_per_m2": -8.68, "asymmetry": 0.11, "Vzz_axis": "along c", "isotope": "197Au", "quadrupole_coupling_size_MHz": 115, "highest_NQR_line_MHz": 57.5}, "Au2": {"Vzz_1e21_V_per_m2": 4.97, "asymmetry": 0.62, "Vzz_axis": "along c", "isotope": "197Au", "quadrupole_coupling_size_MHz": 65.8, "highest_NQR_line_MHz": 34.9}, "Au3": {"Vzz_1e21_V_per_m2": 2.02, "asymmetry": 0.06, "Vzz_axis": "along c", "isotope": "197Au", "quadrupole_coupling_size_MHz": 26.7, "highest_NQR_line_MHz": 13.3}}}, "ground_state": {"method": "r²SCAN", "program": "dft", "energy_above_hull_meV_per_atom": 31, "magnetic_order": "none"}, "notes_on_the_results": {"notes": ["In 10²¹ V/m², Vzz comes out as +0.09 (asymmetry 0.69) at Ni. That isn't given as a value, since it changes much with the k-points.", "At Au1, a coarser mesh of k-points changes the gradient by 9%.", "At Au2, a coarser mesh of k-points changes the gradient by 5%.", "At Au3, a coarser mesh of k-points changes the gradient by 17%.", "By Löwdin's projections in the DFT code, Au1's d orbitals hold 9.83 electrons, and dxy + dx²−y² − (dxz + dyz)/2 − dz² is +0.01, with z along the axis of Vzz; Au2's d orbitals hold 9.83 electrons, and dxy + dx²−y² − (dxz + dyz)/2 − dz² is 0.00, with z along the axis of Vzz; Au3's d orbitals hold 9.83 electrons, and dxy + dx²−y² − (dxz + dyz)/2 − dz² is 0.00, with z along the axis of Vzz. These counts move charge from anions to cations, so they compare only between sites with like neighbours, and to about 0.03 electron. A positive imbalance makes Vzz more positive, but uneven p orbitals, which aren't counted, often outweigh it.", "The gradient at Au1, Au2 and Au3 is less sure than the known error says. Those of linear gold(I) were 11 to 38% too small, and those of square-planar gold(III) up to 1.9 mm/s off, most of all where the measured one is near zero.", "At Mg1 and Mg2, a coarser mesh of k-points may change the gradient by up to a quarter, or by 0.04 × 10²¹ V/m² where it is small.", "Where the asymmetry is near 1, Vzz's sign and axis say little.", "The remaining notes are on the crystal's structure and ground state.", "The crystal's relaxation began in space group P2/m with 12 atoms in the primitive cell, and ended within 0.03 Å of the higher symmetry of space group Cmmm."]}, "run_times": {"this_property": ["r²SCAN single point with electric field gradients (12 atoms, 900 k-points): 2.0 min on 4 vCPUs (Intel Xeon).", "r²SCAN single point with electric field gradients on a coarser k-mesh as a check (12 atoms, 440 k-points): 3.2 min on 4 vCPUs (Intel Xeon).", "r²SCAN single point (12 atoms, 440 k-points): 27 s on 16 vCPUs (AMD EPYC).", "Together these used 28 vCPU-minutes."]}}